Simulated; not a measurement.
{"formula": "WRhPd", "space_group": "Cmcm", "property": "optical response and colour of a metal", "method": {"name": "r²SCAN", "program": "dft", "known_error": "In our tests on 21 metals, its reflectance near 633 nm missed the measured one by 4 percentage points in the median, but by 19 to 28 in copper, TiN and AuAl₂, and in an earlier test by 38 in VN."}, "notes": ["The spectrum is that of independent particles, without local fields or spin–orbit coupling. The free electrons' damping isn't calculated, but taken as 0.1 eV. The transitions between bands are smeared by 0.1 eV, and their lifetimes, which would smooth peaks and dips, are left out.", "A reflectance is a flat surface's at normal incidence, and the colour is that of its mirror reflection in daylight. They and ε are means over polarisations. The film is free-standing and has that mean ε, and the sunlight is AM1.5G. The sphere is far smaller than the wavelength, and a value for a range is a mean over photon energy. The dip is the lowest clear local minimum from 390 to 750 nm, and its place is only rough.", "The lowest plasmon is taken as the first energy at which ε₁ rises through zero with an ε₂ under 2, or under 5 if that zero is sharp. The strongest peak of energy loss can lie far higher. Over 8 eV ε₁ often grazes zero, so the plasmon can be many eV wide, and another zero could have counted. Its energy hasn't been tested against measurement."], "structure": {"cell": {"a": 2.751, "b": 14.336, "c": 4.427}, "sites": [["W", "4c", 0, 0.1084, 0.25], ["Rh", "4c", 0, 0.4461, 0.25], ["Pd", "4c", 0, 0.7768, 0.25]], "relaxed_in": "r²SCAN", "starting_structure": "a calculated one from the Alexandria database"}, "values": {"unscreened_plasma_energy_of_free_electrons_eV": 5.24, "least_unscreened_plasma_energy_over_polarisations_eV": 3.82, "polarisation_of_plasmon_and_onset": "along a", "lowest_plasmon_eV": 10.13, "interband_onset_eV": null, "reflectance_percent": {"450 nm": 58, "550 nm": 60, "633 nm": 59, "650 nm": 59}, "permittivity_at_633_nm": {"ε1": 6.7, "ε2": 33}, "dip_in_reflectance": {"wavelength_nm": 470, "reflectance_percent": 57}, "interband_ε2": {"0.5 eV": 50, "0.75 eV": 47, "1 eV": 41, "1.25 eV": 35, "1.5 eV": 32, "2 eV": 32, "3 eV": 31, "5 eV": 10}, "colour_CIELAB": {"L*": 82, "a*": -1, "b*": 1, "C*": 2}, "sunlight_absorbed_by_an_opaque_piece_percent": 38, "daylight_through_a_10_nm_film_percent": 13, "width_of_hyperbolic_range_eV": 0.0, "absorption_of_a_small_sphere_in_water_um2_per_um3": {"400 to 700 nm": 8.0, "700 to 1350 nm": 3.6}, "mean_interband_ε2_from_800_to_2500_nm": 41}, "ground_state": {"method": "r²SCAN", "program": "dft", "energy_above_hull_meV_per_atom": 15, "magnetic_order": "none"}, "notes_on_the_results": {"notes": ["The free electrons' plasma energy is 5.24 eV (7.3 along a, 3.8 along b and 3.9 along c). The plasmon is given for light polarised along a, where the crystal conducts best. That polarisation's ε₁ first rises through zero at 1.41 eV, but with an ε₂ of 32 that is too damped to count as a plasmon. The lowest zero that is sharp, or has little loss, is the plasmon at 10.13 eV.", "For light polarised along a, the ε₂ of the transitions between bands is already over 1 at 0.3 eV, the lowest energy that is looked at, so no onset is given. A clear window, in which it stays under 1 just above the plasmon, is looked for only where the plasmon lies under 5 eV.", "At 633 nm, depending on the polarisation, it reflects 60% along a, 54% along b and 62% along c, a contrast of 9 points by the unrounded values.", "The absorption of a small sphere of it in water has no strong, clear peak between 0.5 and 5 eV, but rises to 45 μm² per μm³ by 5 eV. The sphere's plasmon needs ε₁ near −3.5 and a small ε₂.", "From 0.46 eV to 1.40 eV, ε₁ is negative for one polarisation and positive for another, and that is the widest of several such stretches. But to count as hyperbolic it has to be larger in size than ε₂ in both, and no such range is 0.05 eV wide. Within that stretch it comes nearest at 1.04 eV, where ε is −23 + 40i along a, −5.0 + 39i along b and 29 + 50i along c."]}, "run_times": {"this_property": ["r²SCAN single point with independent-particle optics (6 atoms, 864 k-points, 432-point k-mesh for the optics, 110 bands, k·p interpolation between the k-points): 97 s on 4 vCPUs (AMD EPYC)."]}}